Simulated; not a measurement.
{"formula": "Bi2MnSnO6", "space_group": "R3", "property": "Bader charges", "method": {"name": "r²SCAN+U (U = 1.7 eV on Mn), with Bader's analysis of the density", "program": "our DFT code", "known_error": "In our tests on over 100 crystals, our DFT code's and VASP's mean charges of an element differed by 0.01 e in the median, and by about 0.3 e at most, in perchlorates, where our DFT code's match a calculation with all the electrons."}, "notes": ["A Bader charge is not an oxidation state: in a salt it's usually smaller, and in an alloy it also counts how the atoms share the space.", "Our own script averages the atoms' charges, and gives any maximum of the density on a bond between two like atoms of a non-metal or metalloid to those atoms.", "The values leave out spin–orbit coupling.", "The remaining notes are on the crystal's structure and ground state.", "In our tests on oxides, the gap in r²SCAN with a U missed measured ones by 0.5 eV on average, and was about as often too wide as too narrow.", "With spin–orbit coupling a gap in r²SCAN+U is usually too narrow, so it needn't be nearer the real one than the gap without.", "r²SCAN+U can choose the wrong magnetic order, or give one to a crystal that really has none."], "structure": {"cell": {"a": 5.786, "c": 14.419}, "sites": [["Bi", "3a", 0, 0, 0], ["Bi", "3a", 0, 0, 0.4983], ["Mn", "3a", 0, 0, 0.2215], ["Sn", "3a", 0, 0, 0.7122], ["O", "9b", 0.095, 0.3506, 0.7767], ["O", "9b", 0.0969, 0.7238, 0.2787]], "relaxed_in": "r²SCAN+U (U = 1.7 eV on Mn)", "starting_structure": "a calculated one from the Alexandria database"}, "values": {"mean_charges_e": {"Bi": 1.92, "Mn": 1.55, "Sn": 2.51, "O": -1.32}, "mean_basin_volumes_Å3": {"Bi": 18.8, "Mn": 10.2, "Sn": 10.3, "O": 13.5}}, "ground_state": {"method": "r²SCAN+U", "program": "our DFT code", "energy_above_hull_meV_per_atom": 38, "magnetic_order": "antiferromagnetic"}, "run_times": {"this_property": ["Our DFT code, r²SCAN+U single point with Bader charges (20 atoms, 162 k-points, spin-polarised): 92 s on 16 vCPUs (AMD EPYC)."]}}